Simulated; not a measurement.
{"formula": "SrGa4Sn4", "space_group": "P4_2/nmc", "property": "Bader charges", "method": {"name": "r²SCAN, with Bader's analysis of the density", "program": "our DFT code", "known_error": "In our tests on over 100 crystals, our DFT code's and VASP's mean charges of an element differed by 0.01 e in the median, and by about 0.3 e at most, in perchlorates, where our DFT code's match a calculation with all the electrons."}, "notes": ["A Bader charge is not an oxidation state: in a salt it's usually smaller, and in an alloy it also counts how the atoms share the space.", "Our own script averages the atoms' charges, and gives any maximum of the density on a bond between two like atoms of a non-metal or metalloid to those atoms.", "Electrons between the atoms, as in an electride, count as an atom's unless the density has a maximum there.", "The values leave out spin–orbit coupling.", "The remaining notes are on the crystal's structure and ground state.", "r²SCAN puts grey tin, the reference for Sn, about 0.1 eV per atom too far below white tin, the metal (against the real difference in Mehl et al., arXiv:2010.07168). So a metal's formation energy can be about 0.1 eV too high for each Sn atom, as our fit to measured intermetallics also finds, with a wide scatter. That changes its energy above the hull only where elemental Sn is a competing phase."], "structure": {"origin_choice": 2, "cell": {"a": 6.206, "c": 11.614}, "sites": [["Sr", "2a", 0.75, 0.25, 0.75], ["Ga", "8g", 0.25, 0.0398, 0.7015], ["Sn", "8g", 0.25, -0.0045, 0.9524]], "relaxed_in": "r²SCAN", "starting_structure": "a calculated one from the Alexandria database"}, "values": {"mean_charges_e": {"Sr": 1.42, "Ga": -0.25, "Sn": -0.11}, "mean_basin_volumes_Å3": {"Sr": 21.3, "Ga": 21.5, "Sn": 29.1}}, "ground_state": {"method": "r²SCAN", "program": "our DFT code", "energy_above_hull_meV_per_atom": 166, "magnetic_order": "none"}, "run_times": {"this_property": ["Our DFT code, r²SCAN single point with Bader charges (18 atoms, 192 k-points): 8 s on 16 vCPUs (AMD EPYC)."]}}